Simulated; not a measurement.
{"formula": "La5InTe4", "space_group": "I4/m", "property": "orbital make-up of the electronic states", "method": {"name": "r²SCAN+rVV10, with Löwdin's projections of the states", "program": "our DFT code", "known_error": "In our tests on 61 crystals, our DFT code and VASP agreed within 0.05 eV on a centre and 1 point on a share nine times in ten, but another choice of orbitals often changes a share by 10 to 60% of itself, and typically moves a centre by 0.1 eV, or by 0.3 for an early metal's d and 0.7 for a metal's p."}, "notes": ["Our DFT code projects the states on free atoms' orbitals, made orthogonal by Löwdin's method, and our own script averages over energy, so counts and shares are approximate.", "A shell's centre is the mean energy of the middle 80% of its filled states, over all its element's atoms, and its marks are the means around their 10% and 90% points. Its count includes its share of the bonds, so a formally empty shell has one too.", "Energies are from the Fermi level, and states are counted down to −12 eV, or −17 for La 5d, In 5s, In 5p, Te 5s and Te 5p. A shell may have gaps between its marks, so its centre is a mean and needn't be a level. Weight in a distant band can pull a mark far out, and the centre too.", "Densities of states are of both spins, and are converged to about 5%, except beside narrow peaks and in dips. Those at the Fermi level are averaged over about 0.1 eV, so beside a steep edge they take in its tail.", "The rest of the states lies in shells that aren't named, such as most elements' outer s, or in no orbital, as between the atoms. Most metals' empty p shells aren't projected on, so their neighbours' counts and shares take in part of that weight.", "The d shell of La is wide enough to take in part of the neighbours' states, so its weight in the filled states and at the Fermi level can be too high.", "The f shell of La is empty in the free atom, so its count is mixed in from other states, and its weight in the filled states and at the Fermi level depends much on the projection.", "These states are calculated without spin–orbit coupling, which would split In 5p and Te 5p."], "values": {"filled_shells": {"La 5d": {"electrons_per_atom": 2.1, "centre_eV": -2.66, "lower_mark_eV": null, "upper_mark_eV": -0.4}, "La 4f": {"electrons_per_atom": 0.2, "centre_eV": -2.01, "lower_mark_eV": -4.1, "upper_mark_eV": -0.2}, "In 5s": {"electrons_per_atom": 1.2, "centre_eV": -5.12, "lower_mark_eV": -5.5, "upper_mark_eV": -4.0}, "In 5p": {"electrons_per_atom": 2.3, "centre_eV": -0.9, "lower_mark_eV": -2.3, "upper_mark_eV": -0.4}, "Te 5s": {"electrons_per_atom": 1.6, "centre_eV": -12.09, "lower_mark_eV": -12.3, "upper_mark_eV": -11.9}, "Te 5p": {"electrons_per_atom": 4.4, "centre_eV": -3.82, "lower_mark_eV": -4.6, "upper_mark_eV": -3.2}}, "states_at_the_fermi_level_per_eV_per_atom": 0.45, "mean_states_per_eV_per_atom_in_ranges_from_the_fermi_level": {"−1.5 to 0 eV": 0.53, "−0.3 to 0 eV": 0.37, "0 to 0.3 eV": 0.57, "0 to 1.5 eV": 2.04}, "shares_at_the_fermi_level_percent": {"La 5d": 67, "La 4f": 14, "In 5p": 9, "Te 5p": 5, "the rest": 5}, "states_at_the_fermi_level_per_eV_per_atom_of_its_element": {"La 5d": 0.6, "La 4f": 0.12, "In 5s": 0.005, "In 5p": 0.39, "Te 5s": 0.003, "Te 5p": 0.059}}, "structure": {"cell": {"a": 10.275, "c": 6.478}, "sites": [["La", "2a", 0, 0, 0], ["La", "8h", 0.2044, 0.401, 0], ["In", "2b", 0, 0, 0.5], ["Te", "8h", 0.0985, 0.6984, 0]], "relaxed_in": "r²SCAN+rVV10", "starting_structure": "a calculated one from the Alexandria database"}, "ground_state": {"method": "r²SCAN+rVV10", "program": "our DFT code", "energy_above_hull_meV_per_atom": 0, "magnetic_order": "none"}, "notes_on_the_results": {"notes": ["Part of La 5d lies far down, among the s bands, which pull its lower mark down to −7.5 eV, so that isn't given as a value.", "Within 1.5 eV of the Fermi level the density of states, per eV and atom and averaged over about 0.1 eV, is highest (10.96) at the upper end of that range. Unaveraged, it is under 0.002, as in a gap or a very light band, from about −2.78 to −1.28 eV."]}, "run_times": {"this_property": ["Our DFT code, r²SCAN+rVV10 single point with density of states (10 atoms, 7×7×7 k-mesh, 12×12×12 k-mesh for the density of states): 56 s on 16 vCPUs (AMD EPYC)."]}}